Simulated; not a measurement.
{"formula": "HgNpGeI6", "space_group": "P312", "property": "Mössbauer parameters", "of": {"nucleus": "237Np"}, "method": {"name": "r²SCAN+rVV10", "program": "dft", "known_error": "In our tests its isomer shifts missed 6 measured ones by 6 mm/s on average, of a range of 92."}, "notes": ["The parameters are for atoms at rest. They are calculated with harder PAW data than usual. Velocities are for the γ ray of 59.54 keV. The coupling is eQVzz, for the ground level's tabulated quadrupole moment Q of +3886 mb (Stone, IAEA, INDC(NDS)-0833, 2021).", "The isomer shift is against NpAl₂, from the density at the nucleus by a straight line that is fitted to the measured shifts of 6 sites. So few sites, of which only one is in a metal, make the known error itself unsure. The one of Np(VI) was missed by 16 mm/s when it was left out of the fit. We haven't compared this nucleus's calculated couplings with measured ones.", "Spin–orbit coupling is left out, which can move the gradients at and beside Hg, Np and I. In our tests it moved some heavy elements' by next to nothing, and Bi's in Bi₂Se₃ by over half.", "The gradients are those of the magnetic state, whose order, uneven filling of the orbitals or slight distortion can give a site a gradient or an asymmetry that the structure's symmetry forbids.", "The remaining notes are on the crystal's structure and ground state.", "A partly filled 5f shell has several states in r²SCAN, and a calculation can end in one that is up to 0.1 eV per atom above the lowest, with another gap and another ranking of the magnetic orders.", "The ground state's moments on neptunium are the spins alone, without the orbital moments that spin–orbit coupling brings. The real moments on neptunium, and their order, may be quite different, or they may vanish.", "r²SCAN puts the filled 5f levels of neptunium too high and the empty ones too low, so the real gap may be much wider than r²SCAN's, as it was by 1.5 to 2 eV in our tests of three dioxides.", "r²SCAN+rVV10 can choose the wrong magnetic order, or give one to a crystal that really has none."], "caution": "The crystal's structure or ground state is in some doubt; see the notes after the results.", "values": {"sites": {"Np": {"isomer_shift_mm_per_s": 5, "quadrupole_coupling_mm_per_s": null}}}, "structure": {"cell": {"a": 7.63, "c": 7.777}, "sites": [["Hg", "1a", 0, 0, 0], ["Np", "1d", "1/3", "2/3", 0.5], ["Ge", "1f", "2/3", "1/3", 0.5], ["I", "6l", -0.002, 0.357, 0.7216]], "relaxed_in": "r²SCAN+rVV10", "starting_structure": "a calculated one from the Alexandria database"}, "ground_state": {"method": "r²SCAN+rVV10", "program": "dft", "energy_above_hull_meV_per_atom": 129, "magnetic_order": "antiferromagnetic"}, "notes_on_the_results": {"notes": ["At Np the calculation gives a quadrupole coupling eQVzz of +6.98 mm/s, from Vzz = +3.57 along c and η = 0.02, with Vzz in 10²¹ V/m².", "No quadrupole coupling is given as a value, since the f shell may be partly filled, and this calculation can't be relied on for which of its orbitals are filled.", "No hyperfine field is given, since at Np it usually comes mostly from the 5f electrons' orbital moment, which needs spin–orbit coupling.", "The remaining notes are on the crystal's structure and ground state.", "The crystal's relaxation moved far from the starting structure.", "The crystal's strongest bonds, judged by their lengths, formed layers before its relaxation, and now form a three-dimensional network.", "The spins lie 7.6 Å or more apart and hardly couple, so they would be paramagnetic at all but the lowest temperatures.", "The ground state's band edges weren't searched for again with spin–orbit coupling, so its gap with that may be too wide."]}, "run_times": {"this_property": ["r²SCAN+rVV10 single point with electric field gradients (18 atoms, 90 k-points, spin-polarised, 800 eV cutoff): 13 min on 16 vCPUs (AMD EPYC)."]}}